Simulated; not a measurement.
{"formula": "PdTeSe", "space_group": "Pmn2_1", "property": "band gap", "method": {"name": "HSE06, without phonons or spin–orbit coupling, but for the values that name the coupling", "program": "dft", "known_error": "In our tests HSE06 closed several narrow gaps, of up to 0.3 eV, and an optical one of 0.75 eV. A zero can also be false where the real crystal has a lower symmetry."}, "notes": ["The calculation keeps the crystal's symmetry, so it could miss a gap that needs orbitals or charges to order, or atoms to pair."], "caution": "The crystal's structure or ground state is in some doubt; see the notes after the results.", "values": {"band_gap_eV": 0.0, "band_gap_with_spin_orbit_eV": 0.0}, "structure": {"cell": {"a": 4.019, "b": 5.236, "c": 6.659}, "sites": [["Pd", "2a", 0, 0.2411, 0], ["Te", "2a", 0, 0.4519, 0.379], ["Se", "2a", 0, 0.05, 0.6159]], "relaxed_in": "r²SCAN", "starting_structure": "a calculated one from the Alexandria database"}, "ground_state": {"method": "r²SCAN", "program": "dft", "energy_above_hull_meV_per_atom": 46, "band_gap_eV": 0.0, "band_gap_with_spin_orbit_eV": 0.0, "magnetic_order": "none"}, "notes_on_the_results": {"notes": ["When HSE06 is made self-consistent with spin–orbit coupling, there is still no gap.", "The remaining notes are on the crystal's structure and ground state.", "Another structure of this formula, one from the Materials Project in space group P3m1, lies 39 meV per atom below the crystal."]}, "run_times": {"this_property": ["HSE06 single point with band energies (6 atoms, 96 k-points, bands at 8 k-points): 34 s on 16 vCPUs (Intel Xeon).", "HSE06 single point (6 atoms, 96 k-points): 12 s on 16 vCPUs (AMD EPYC).", "r²SCAN+SOC single point with band energies (6 atoms, 200 k-points, with a search for the band edges over many further k-points): 18 s on 16 vCPUs (Intel Xeon).", "HSE06+SOC single point with band energies (6 atoms, 96 k-points, bands at 5 k-points): 3.1 min on 16 vCPUs (AMD EPYC).", "Together these used 66 vCPU-minutes."]}}